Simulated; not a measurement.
{"formula": "Pd3Au", "space_group": "Pm-3m", "property": "Mössbauer parameters", "of": {"nucleus": "197Au"}, "method": {"name": "r²SCAN", "program": "dft", "known_error": "In our tests on ten salts, and no alloy, its splittings missed the measured ones by 0.4 mm/s on average, and by as much where they were small."}, "notes": ["The parameters are for atoms at rest. They are calculated with harder PAW data than usual. Velocities are for the γ ray of 77.3 keV.", "The hyperfine field rests on the calculated magnetic order, leaves out its orbital and dipolar parts, which can be as large, and isn't given as a value. It has hardly been tested at this nucleus, and may be several times off.", "The values leave out spin–orbit coupling."], "caution": "The crystal's structure or ground state is in some doubt; see the notes after the results.", "structure": {"cell": {"a": 3.964}, "sites": [["Pd", "3c", 0, 0.5, 0.5], ["Au", "1a", 0, 0, 0]], "relaxed_in": "r²SCAN", "starting_structure": "a calculated one from the Materials Project"}, "values": {"sites": {"Au": {"isomer_shift_mm_per_s": null, "quadrupole_splitting_mm_per_s": 0, "contact_hyperfine_field_T": null}}}, "ground_state": {"method": "r²SCAN", "program": "dft", "energy_above_hull_meV_per_atom": 0, "magnetic_order": "ferromagnetic", "kind_of_order_is_decided_in_this_method": false}, "notes_on_the_results": {"notes": ["At Au the isomer shift comes out as +0.94 mm/s.", "At Au the calculation gives a contact hyperfine field of −2.1 T, counted as positive along the crystal's net spin moment.", "By Löwdin's projections, Au's d orbitals hold 9.72 electrons. These counts move charge from anions to cations, so they compare only between sites with like neighbours, and to about 0.03 electron.", "The isomer shift is against a source in Pt, from the density at the nucleus by a straight line that is fitted to the measured shifts of 12 sites. It misses those by nearly a fifth of their range, so the shift isn't given as a value.", "The remaining notes are on the crystal's structure and ground state.", "The magnetic order is undecided, since the lowest states are too close to rank with confidence. DFT often gives a metal weak moments that the real one lacks, so this one's may not be real.", "The moments vanish in a run with spin–orbit coupling, so the magnetic order that is given may exist only without it."]}, "run_times": {"this_property": ["r²SCAN single point with electric field gradients (4 atoms, 16,000 k-points, spin-polarised, 800 eV cutoff): 59 s on 16 vCPUs (AMD EPYC).", "r²SCAN single point with electric field gradients (4 atoms, 6,912 k-points, spin-polarised, 800 eV cutoff): 69 s on 4 vCPUs (AMD EPYC).", "r²SCAN single point (4 atoms, 3,456 k-points, spin-polarised): 27 s on 4 vCPUs (AMD EPYC).", "Together these used 22 vCPU-minutes."]}}